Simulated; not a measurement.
{"formula": "Nb10C7", "space_group": "C2/m", "property": "vacancy", "of": {"defect": "C vacancy", "site": ["C", "4g", 0, 0.3992, 0], "charge": 0}, "method": {"name": "r²SCAN supercell, relaxed in a fixed cell", "program": "dft", "known_error": "In 25 pure metals the vacancy's energy was 0.3 eV from the measured one on average and up to 1.1 eV off; no alloy or metallic compound was checked, and of magnetic compounds only two oxides, whose O vacancies were 0.3 and 0.9 eV too high."}, "notes": ["It is in a supercell of 68 atoms that repeats every 10.4 Å.", "In the compound the chemical potential of C is at most its element's, and wherever it is lower, the vacancy costs less by as much.", "An element's sites are numbered in the order in which the structure lists them."], "values": {"formation_energy_with_its_atom_put_in_its_element_eV": 1.54, "the_same_with_no_atom_moved_eV": 1.82, "element_as": "graphite (space group P6_3/mmc)", "change_of_net_moment_muB": 0.0}, "structure": {"cell": {"a": 5.471, "b": 15.65, "c": 5.486, "beta": 109.6}, "sites": [["Nb", "4i", 0.2354, 0, 0.7645], ["Nb", "8j", 0.2436, 0.3043, 0.2692], ["Nb", "8j", 0.249, 0.1024, 0.24], ["C", "2a", 0, 0, 0], ["C", "4g", 0, 0.3992, 0], ["C", "4h", 0, 0.1011, 0.5], ["C", "4h", 0, 0.3006, 0.5]], "relaxed_in": "r²SCAN", "starting_structure": "a calculated one from the Materials Project"}, "ground_state": {"method": "r²SCAN", "program": "dft", "energy_above_hull_meV_per_atom": 48, "magnetic_order": "none"}, "notes_on_the_results": {"notes": ["Of the sites that DFT relaxed, the cheapest is C2.", "Relaxing moves the nearest atoms: 6 Nb by 0.05 Å outwards on average.", "A learned potential (PET-OMat) gave DFT its first guesses, and found no other low minimum by pushing the atoms around this vacancy. Also relaxed: C3, 0.13 eV higher (its largest move is Nb's 0.07 Å); C1, 0.75 eV higher (its largest move is Nb's 0.17 Å); C4, 0.78 eV higher (its largest move is Nb's 0.08 Å). Part of that comparison is only on the relaxation's coarser k-points."]}, "run_times": {"this_property": ["The learned potential PET-OMat, relaxations of a supercell with a vacancy (67 atoms, 4 defect positions): 29 s on 16 vCPUs (AMD EPYC).", "r²SCAN relaxation in a fixed cell, 5 runs (16 k-points): from 22 s to 35 s (both of those: 67 atoms, 5 steps) on 16 vCPUs (AMD EPYC), summing to 2.4 min.", "r²SCAN single point, 15 runs: from 18 s (67 atoms, 16 k-points) to 2.6 min (67 atoms, 168 k-points) on 16 vCPUs, summing to 13 min.", "r²SCAN single point (17 atoms, 64 k-points): 22 s on 4 vCPUs (AMD EPYC).", "Together these used 4.4 vCPU-hours.", "Its runs, timed or not, include those on the perfect crystal, but not any shared ones behind its element's energy."]}}